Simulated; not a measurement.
{"formula": "Na2BaAl4Si4O16", "space_group": "Iba2", "property": "surface energy and band edges", "of": {"face": "(1 0 0)", "termination": "O (out of AlO3), with Si at 0.44 Å, AlO2 (out of AlO3) at 0.54 Å and 2 O at 1.38 Å beneath it as cut"}, "method": {"name": "r²SCAN on a slab, with HSE06 for the band edges that are marked so", "program": "dft", "known_error": "In our tests on ten faces, ionisation energies were on average 0.4 eV off in HSE06 and 0.8 in r²SCAN, and up to 1.1 and 1.7 too low (MgO), and seven faces' affinities 0.3 and 0.4 eV off on average, and up to 0.9 and 1.2; the surface energy is untested."}, "notes": ["The band edges are the crystal's own, and leave out the face's states in the gap.", "The cut isn't flat, but goes round some atoms.", "The cut breaks 4.8 Ba–O (2.96 to 2.99 Å), 4.8 Na–O (2.39 to 2.70 Å), 2.4 Al–O (1.75 Å) and 2.4 Si–O (1.63 Å) bonds per nm², for the two new faces together.", "The slab is bare and stoichiometric. A learned potential (PET-OMat) chose its cut and starting positions, from which r²SCAN relaxed it, with its middle held. A reconstruction may have been missed.", "The remaining notes are on the crystal's structure and ground state.", "The gap in r²SCAN is typically 20 to 30% too narrow, by our tests."], "caution": "Some of these results are doubtful; see the notes after them.", "values": {"surface_energy_J_per_m2": 1.15, "ionisation_energy_eV": 8.4, "electron_affinity_eV": 2.88, "ionisation_energy_hse06_eV": 9.25, "electron_affinity_hse06_eV": 2.6, "gap_at_face_eV": 3.84, "filled_surface_states_above_valence_top_eV": 1.68, "tensile_surface_stress_averaged_over_directions_N_per_m": -1.4, "outer_atoms_move_out_from_slab_middle_A": {"O": -0.56}}, "structure": {"cell": {"a": 8.529, "b": 9.984, "c": 16.782}, "sites": [["Na", "8c", 0.0384, 0.1749, 0], ["Ba", "4a", 0, 0, 0.2502], ["Al", "8c", 0.0707, 0.3132, 0.3415], ["Al", "8c", 0.2223, 0.446, 0.0932], ["Si", "8c", 0.0775, 0.3062, 0.6582], ["Si", "8c", 0.2349, 0.4414, 0.9073], ["O", "8c", 0.0037, 0.2907, 0.7464], ["O", "8c", 0.0511, 0.3535, 0.0929], ["O", "8c", 0.0753, 0.3555, 0.9098], ["O", "8c", 0.122, 0.1513, 0.3737], ["O", "8c", 0.1269, 0.1552, 0.6309], ["O", "8c", 0.2137, 0.0116, 0.4968], ["O", "8c", 0.2229, 0.4119, 0.655], ["O", "8c", 0.2241, 0.4294, 0.3484]], "relaxed_in": "r²SCAN", "starting_structure": "a measured one from the Crystallography Open Database", "slab": {"atoms": 270, "thickness_A": 21.3, "surface_cell": {"a": 9.98, "b": 16.78, "gamma": 90.0}}}, "ground_state": {"method": "r²SCAN", "program": "dft", "energy_above_hull_meV_per_atom": 0, "magnetic_order": "none"}, "notes_on_the_results": {"notes": ["Relaxing moves Si atoms by up to 1.1 Å, so the values are of a face that has rearranged, and may no longer end as it was cut.", "The face's states suggest that broken Si–O bonds are left dangling, and a face that rebonds can have a far lower energy and other band edges."]}, "run_times": {"this_property": ["The learned potential PET-OMat, first guess at the structure, which DFT may not use (54 atoms): 16 s on 4 vCPUs (AMD EPYC).", "The learned potential PET-OMat, screening and relaxations of candidate slabs, 6 runs: from 3.3 min (at most 128 atoms, 1 face) to 15 min (at most 200 atoms, 8 faces) on 16 vCPUs, summing to 42 min.", "r²SCAN relaxation in a fixed cell, 4 runs (cell with vacuum): from 51 s (108 atoms, 4 k-points, 7 steps) to 6.0 min (162 atoms, 4 k-points, 10 steps) on 16 vCPUs, summing to 10 min.", "r²SCAN single point, 22 runs: from 12 s (54 atoms, 3×3×3 k-mesh) to 22 min (162 atoms, 36 k-points, cell with vacuum) on 16 vCPUs, summing to 93 min.", "r²SCAN single point, 2 runs (54 atoms): 75 s (18 k-points) and 84 s (16 k-points) on 4 vCPUs (Intel Xeon).", "r²SCAN single point with band energies, 3 runs: from 8 s (54 atoms, 16 k-points, bands at 1 k-point) to 12 min (270 atoms, 6 k-points, bands at 12 k-points, cell with vacuum) on 16 vCPUs, summing to 18 min.", "r²SCAN single point with band energies (54 atoms, 12 k-points, bands at 1 k-point): 35 s on 4 vCPUs (Intel Xeon).", "HSE06 single point (54 atoms, 12 k-points): 43 s on 32 vCPUs (Intel Xeon).", "HSE06 single point (162 atoms, 2 k-points, cell with vacuum): 4.0 min on 16 vCPUs (Intel Xeon).", "Together these used 45 vCPU-hours.", "These runs were for 6 cuts of its faces together."]}}